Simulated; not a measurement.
{"formula": "Sr2Pd4Bi3Sb", "space_group": "P-4m2", "property": "band gap", "method": {"name": "HSE06, without phonons or spin–orbit coupling, but for the values that name the coupling", "program": "dft", "known_error": "In our tests HSE06 closed several narrow gaps, of up to 0.3 eV, and an optical one of 0.75 eV. A zero can also be false where the real crystal has a lower symmetry."}, "structure": {"cell": {"a": 4.793, "c": 10.748}, "sites": [["Sr", "2g", 0, 0.5, 0.2416], ["Pd", "1a", 0, 0, 0], ["Pd", "1b", 0.5, 0.5, 0], ["Pd", "2g", 0, 0.5, 0.6223], ["Bi", "1c", 0.5, 0.5, 0.5], ["Bi", "2g", 0, 0.5, 0.8736], ["Sb", "1d", 0, 0, 0.5]], "relaxed_in": "r²SCAN+rVV10", "starting_structure": "a calculated one from the Alexandria database"}, "values": {"band_gap_eV": 0.0, "band_gap_with_spin_orbit_eV": 0.0}, "ground_state": {"method": "r²SCAN+rVV10", "program": "dft", "energy_above_hull_meV_per_atom": 21, "band_gap_eV": 0.0, "band_gap_with_spin_orbit_eV": 0.0, "magnetic_order": "none"}, "notes_on_the_results": {"notes": ["When HSE06 is made self-consistent with spin–orbit coupling, there is still no gap."]}, "run_times": {"this_property": ["HSE06 single point with band energies (10 atoms, 64 k-points, bands at 3 k-points): 39 s on 16 vCPUs (AMD EPYC).", "r²SCAN+SOC single point with band energies (10 atoms, 100 k-points, with a search for the band edges over many further k-points): 20 s on 16 vCPUs (AMD EPYC).", "HSE06+SOC single point with band energies (10 atoms, 64 k-points, bands at 2 k-points): 4.4 min on 32 vCPUs (AMD EPYC).", "r²SCAN single point, 2 runs (10 atoms): 10 s (75 k-points) and 24 s (384 k-points) on 4 vCPUs (AMD EPYC).", "r²SCAN single point with band energies (10 atoms, 192 k-points, bands at 101 k-points): 12 s on 16 vCPUs (AMD EPYC).", "Together these used 2.7 vCPU-hours."]}}